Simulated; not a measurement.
{"formula": "FeB4", "space_group": "Pnnm", "property": "magnetic ground state among collinear orders", "method": {"name": "r²SCAN", "program": "dft", "known_error": "On metals of V to Ni other than oxides and halides in our tests, it told rightly whether a magnet has a net moment or is an antiferromagnet in 82 of 96, made strong magnets' net moments 14% too large on average, and gave moments to 13 of 22 that have no magnetic order."}, "notes": ["The moments are spins alone, and a site's is that within a sphere whose radius is about 0.4 of its atom's shortest bond.", "The polarisation is averaged over about 0.1 eV.", "Moments that are too large can reverse the polarisation's sign, as they do in iron.", "The measured crystal that matches it was made under high pressure, and may be only metastable at normal pressure.", "r²SCAN puts the magnetic metals Cr, Fe and Co too low in energy beside many of their compounds, so one that has been made can seem unstable, most of all where that element is among its competing phases.", "In our tests r²SCAN made most magnetic metals' net moments too large, a few by over half. A weak moment can be several times too large, and even a large one may not be real."], "caution": "Some of these results are doubtful; see the notes after them.", "values": {"magnetic_order": "ferromagnetic", "kind_of_order_is_decided_in_this_method": false, "net_moment_μB_per_formula_unit": 0.18, "magnetisation_T": 0.058, "site_moments_μB": {"Fe": 0.13}, "spin_polarisation_at_fermi_level_percent": 58, "list_of_orders": [{"order": "parallel spins", "energy_meV_per_magnetic_atom": 0}, {"order": "no moments", "energy_meV_per_magnetic_atom": 2.1}]}, "structure": {"cell": {"a": 4.515, "b": 5.251, "c": 2.997}, "sites": [["Fe", "2a", 0, 0, 0], ["B", "4g", 0.1618, 0.3731, 0], ["B", "4g", 0.2478, 0.6874, 0]], "relaxed_in": "r²SCAN", "starting_structure": "a measured one from the Crystallography Open Database"}, "ground_state": {"method": "r²SCAN", "program": "dft", "energy_above_hull_meV_per_atom": 14}, "notes_on_the_results": {"notes": ["By their coarse meshes of k-points, the list's energies can be several meV off.", "The magnetic order is undecided, since the lowest states are too close to rank with confidence. The values are for one of them. DFT often gives a metal weak moments that the real one lacks, so this one's may not be real.", "This is the lowest state found from 15 collinear starts. The list's distances and energies, per Fe, are from rougher runs with fewer k-points, on the structure relaxed from parallel spins. With the full k-points, and relaxed only where that promised a gain, the best other state lies 2.1 meV per Fe higher."]}}